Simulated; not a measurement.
{"series": "Ions by the loss of OH from Si(OH)₃₋ₙ(OMe)ₙ, in the gas", "what_changes": "the number of OH ligands that OMe replaces, n", "about": "These values are gathered from the members' own records, and the series may have further members that aren't given here. A pair of members is compared in the methods that have both. The methods disagree on it if two put it in opposite orders, each by more than any stated margin, and it's otherwise too close to tell if one is within that margin. Signs are counted likewise. A percentage is null where the mean size is within the margin. Agreement between methods doesn't show that they're right.", "quantities": [{"quantity": "the threshold at 0 K of dissociative attachment, with the electron on what is lost, in eV", "methods_and_checks": ["A threshold is the least energy that an electron has to bring for the parts at rest, with no barrier or resonance calculated, and a negative one means that the step gives out energy. Single points in PySCF, in a triple-zeta basis with diffuse functions (quadruple zeta for CCSD(T)), on ωB97X-D3(BJ) structures, with a shared spin–orbit shift and, unless the value is vertical, zero-point energy. A member may never have been made. Each ion has the lowest form that any start reached. Other isomers weren't searched for, and may lie lower. Thresholds of attachment aren't checked against measurements."], "members": [{"member": "e⁻ + Si(OH)3 → Si(OH)2 + OH⁻", "ωB97M-V": 1.51, "PBE0-D3(BJ)": 1.86, "r²SCAN-D4": 1.98, "B2GP-PLYP-D3(BJ)": 1.68, "CCSD(T)": 1.61}, {"member": "e⁻ + Si(OH)2(OMe) → Si(OH)(OMe) + OH⁻", "ωB97M-V": 1.5, "PBE0-D3(BJ)": 1.84, "r²SCAN-D4": 1.96, "B2GP-PLYP-D3(BJ)": 1.66, "CCSD(T)": 1.59}, {"member": "e⁻ + Si(OH)(OMe)2 → Si(OMe)2 + OH⁻", "ωB97M-V": 1.49, "PBE0-D3(BJ)": 1.82, "r²SCAN-D4": 1.94, "B2GP-PLYP-D3(BJ)": 1.64, "CCSD(T)": 1.58}], "agreement": {"margin": 0.05, "all methods": {"on_each_member's_sign": {"agree": 3, "disagree": 0}, "on_each_pair's_order": {"agree": 0, "disagree": 0, "too_close_to_tell": 3}}, "PBE0-D3(BJ) against ωB97M-V": {"on_each_member's_sign": {"agree": 3, "disagree": 0}, "on_each_pair's_order": {"agree": 0, "disagree": 0, "too_close_to_tell": 3}, "mean_difference": 0.34, "mean_absolute_difference_as_percent_of_the_mean_size": 22.7, "mean_absolute_difference_in_changes_between_members_as_percent_of_their_mean_size": null}, "r²SCAN-D4 against ωB97M-V": {"on_each_member's_sign": {"agree": 3, "disagree": 0}, "on_each_pair's_order": {"agree": 0, "disagree": 0, "too_close_to_tell": 3}, "mean_difference": 0.46, "mean_absolute_difference_as_percent_of_the_mean_size": 30.7, "mean_absolute_difference_in_changes_between_members_as_percent_of_their_mean_size": null}, "B2GP-PLYP-D3(BJ) against ωB97M-V": {"on_each_member's_sign": {"agree": 3, "disagree": 0}, "on_each_pair's_order": {"agree": 0, "disagree": 0, "too_close_to_tell": 3}, "mean_difference": 0.16, "mean_absolute_difference_as_percent_of_the_mean_size": 10.7, "mean_absolute_difference_in_changes_between_members_as_percent_of_their_mean_size": null}, "CCSD(T) against ωB97M-V": {"on_each_member's_sign": {"agree": 3, "disagree": 0}, "on_each_pair's_order": {"agree": 0, "disagree": 0, "too_close_to_tell": 3}, "mean_difference": 0.0933, "mean_absolute_difference_as_percent_of_the_mean_size": 6.2, "mean_absolute_difference_in_changes_between_members_as_percent_of_their_mean_size": null}}}, {"quantity": "the threshold at 0 K of dissociative ionisation, in eV", "methods_and_checks": ["A threshold is the least energy that an electron has to bring for the parts at rest, with no barrier or resonance calculated, and a negative one means that the step gives out energy. Single points in PySCF, in a triple-zeta basis with diffuse functions (quadruple zeta for CCSD(T)), on ωB97X-D3(BJ) structures, with a shared spin–orbit shift and, unless the value is vertical, zero-point energy. A member may never have been made. Each ion has the lowest form that any start reached. Other isomers weren't searched for, and may lie lower. The check that follows covers only the members that are marked as within it. On 16 measured thresholds of dissociative ionisation (of halomethanes, three hydrides and three carbonyls), ωB97M-V is off by a mean of 0.25 eV (2.1%), which passes the limit of 3% that was set beforehand, as do its trends."], "members": [{"member": "e⁻ + Si(OH)3 → Si(OH)2⁺ + OH + 2 e⁻", "ωB97M-V": 12.34, "PBE0-D3(BJ)": 12.38, "r²SCAN-D4": 12.39, "B2GP-PLYP-D3(BJ)": 12.4, "CCSD(T)": 12.53}, {"member": "e⁻ + Si(OH)(OMe)2 → Si(OMe)2⁺ + OH + 2 e⁻", "ωB97M-V": 11.8, "PBE0-D3(BJ)": 11.82, "r²SCAN-D4": 11.83, "B2GP-PLYP-D3(BJ)": 11.8, "CCSD(T)": 11.96}], "agreement": {"margin": 0.05, "all methods": {"on_each_member's_sign": {"agree": 2, "disagree": 0}, "on_each_pair's_order": {"agree": 1, "disagree": 0}}, "PBE0-D3(BJ) against ωB97M-V": {"on_each_member's_sign": {"agree": 2, "disagree": 0}, "on_each_pair's_order": {"agree": 1, "disagree": 0}, "mean_difference": 0.03, "mean_absolute_difference_as_percent_of_the_mean_size": 0.2, "mean_absolute_difference_in_changes_between_members_as_percent_of_their_mean_size": 3.7}, "r²SCAN-D4 against ωB97M-V": {"on_each_member's_sign": {"agree": 2, "disagree": 0}, "on_each_pair's_order": {"agree": 1, "disagree": 0}, "mean_difference": 0.04, "mean_absolute_difference_as_percent_of_the_mean_size": 0.3, "mean_absolute_difference_in_changes_between_members_as_percent_of_their_mean_size": 3.7}, "B2GP-PLYP-D3(BJ) against ωB97M-V": {"on_each_member's_sign": {"agree": 2, "disagree": 0}, "on_each_pair's_order": {"agree": 1, "disagree": 0}, "mean_difference": 0.03, "mean_absolute_difference_as_percent_of_the_mean_size": 0.2, "mean_absolute_difference_in_changes_between_members_as_percent_of_their_mean_size": 11.1}, "CCSD(T) against ωB97M-V": {"on_each_member's_sign": {"agree": 2, "disagree": 0}, "on_each_pair's_order": {"agree": 1, "disagree": 0}, "mean_difference": 0.175, "mean_absolute_difference_as_percent_of_the_mean_size": 1.4, "mean_absolute_difference_in_changes_between_members_as_percent_of_their_mean_size": 5.6}}}]}